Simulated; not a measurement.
{"material": "amorphous B₀.₈Si₀.₂O₁.₆ on Si₃Ge", "family": "amorphous insulators on silicon, germanium and other cubic channels", "design": {"channel": "Si3Ge", "host": "B", "guest": "Si", "share": 0.2, "nitrogen": 0}, "what": "one periodic stack of amorphous B₀.₈Si₀.₂O₁.₆ and Si₃Ge(001), with two interfaces", "formula": "B44Ge24O104Si75", "method": "A stack is periodic, with two abrupt interfaces on Si₃Ge(001), and has no native oxide, interlayer, hydrogen or fixed charge. The insulator has just enough extra anions to take the electrons of the faces' cut bonds. The channel is an unstrained, ordered cell of eight atoms, and not a random alloy. The insulator was melted and quenched between the faces by the learned potential PET-MAD, with every mass set to 25 u, under restraints that keep the channel whole, its back bonds free of anions, the anions apart and the film unpolarised. Then r²SCAN relaxed it for up to about eight steps at one k-point, with the channel's inner planes held, and lined up the two sides by the potentials at their atoms. The insulator's edges are medians over 6 cells of the glass alone, which PET-MAD quenched and r²SCAN relaxed. They are from PBE0 with 1/ε∞ of exact exchange, in one snapshot of PET-MAD's zero-point and 300 K vibrations. The channel's edges are HSE06's at r²SCAN's lattice, with the valence edge raised as spin–orbit coupling raises r²SCAN's. The code is our DFT code, but for the channel's lattice and spin–orbit shift and the glass's ε∞, which are VASP's.", "check_against_measurements": {"summary": "This method failed its check, against internal photoemission from one group on 12 channels and photoemission from seven groups on silicon. Between channels, a change in the insulator's conduction edge over the channel's valence edge was 0.68 eV off (root mean square), where 0.5 was allowed and predicting no change gives 0.70. A change of insulator was 0.69 eV off for electrons, against 0.64, and 0.87 for holes, against 0.92. Without silica, both were about twice as far off as predicting no change. Against internal photoemission, the conduction edges of insulators other than silica lay 0.5 eV too low on silicon, on average, and 0.5 eV too high on germanium. Barriers for holes were 0.7 eV too high on average, and Al₂O₃'s and HfO₂'s on silicon 0.9 to 2.3 eV too high. Nine of the alloy channels weren't compared, SiGe among them. The channel's gap, which the barrier for electrons subtracts, is unchecked, as are the density, the permittivity and the bonds.", "properties": {}}, "caveats": ["The potential feels no long-range field, and it sets where the ions near the interface end up, and so the interface's dipole. Melting eight pairs again in r²SCAN moved their mean barriers by up to 0.7 eV, and the standard errors leave that out.", "A stack has a gap if r²SCAN gives it over 0.3 eV at its one k-point. The others are averaged in, and the mean is unsound if they are the majority.", "By our own rule, a cell is partly crystallised if its cations' strongest Bragg peak is over half a perfect crystal's. Glassy ones have 0.15 to 0.4 of it, and some lie between.", "The hybrid's gaps of these glasses can miss those of real films by about 2 eV either way. Silica's is 9.9 eV against a measured 8.9 (Afanas'ev and Stesmans, 2000)."], "this_stack": {"electron_barrier_ev": 3.859, "hole_barrier_ev": 5.61, "r2scan_gap_at_one_k_point_ev": 1.225}, "mean_of_all_stacks": {"electron_barrier_ev": 4.033, "hole_barrier_ev": 5.435, "percent_with_a_gap": 80.0}, "partly_crystallised": false, "strongest_bragg_peak_of_the_cations": 0.137, "mean_atom_of_the_channel_faces": {"bonds_to_insulator_anions": 2.0, "bonds_to_insulator_cations": 0.0, "bonds_along_the_face": 0.0, "share_with_under_four_bonds": 0.0}, "largest_force_left_ev_angstrom": 0.07, "quench_ps": 13.8, "structure_from_learned_potential": {"lattice_angstrom": [[10.99, 0.0, 0.0], [0.0, 10.99, 0.0], [0.0, 0.0, 33.034]], "sites_fractional": [["Si", 0.0506, 0.0486, 0.4214], ["Si", 0.2572, 0.2459, 0.4083], ["Si", 0.9806, 0.4782, 0.4123], ["Si", 0.2857, 0.7635, 0.419], ["Si", 0.4853, 0.9745, 0.4183], ["Si", 0.7812, 0.271, 0.4126], ["Si", 0.4667, 0.4443, 0.4165], ["Si", 0.773, 0.7414, 0.4174], ["Ge", 0.1254, 0.3734, 0.372], ["Si", 0.3839, 0.1137, 0.3733], ["Ge", 0.1321, 0.8762, 0.3809], ["Si", 0.3866, 0.6188, 0.3778], ["Ge", 0.623, 0.3634, 0.3738], ["Si", 0.8949, 0.1287, 0.376], ["Ge", 0.6348, 0.8688, 0.3788], ["Si", 0.8771, 0.6185, 0.3717], ["Si", 0.0019, 0.2504, 0.3307], ["Ge", 0.2491, 0.9965, 0.3327], ["Si", 0.0037, 0.7527, 0.3348], ["Ge", 0.2538, 0.5064, 0.3331], ["Si", 0.4995, 0.2431, 0.3315], ["Ge", 0.7558, 0.0028, 0.3354], ["Si", 0.5058, 0.7474, 0.3346], ["Ge", 0.7451, 0.4986, 0.3317], ["Si", 0.1236, 0.1264, 0.2911], ["Si", 0.3764, 0.3736, 0.2911], ["Si", 0.1236, 0.6264, 0.2911], ["Si", 0.3764, 0.8736, 0.2911], ["Si", 0.6236, 0.1264, 0.2911], ["Si", 0.8764, 0.3736, 0.2911], ["Si", 0.6236, 0.6264, 0.2911], ["Si", 0.8764, 0.8736, 0.2911], ["Si", 0.9986, 0.0014, 0.2504], ["Si", 0.2514, 0.2486, 0.2504], ["Si", 0.9986, 0.5014, 0.2504], ["Si", 0.2514, 0.7486, 0.2504], ["Si", 0.4986, 0.0014, 0.2504], ["Si", 0.7514, 0.2486, 0.2504], ["Si", 0.4986, 0.5014, 0.2504], ["Si", 0.7514, 0.7486, 0.2504], ["Ge", 0.1236, 0.3736, 0.2088], ["Si", 0.3764, 0.1264, 0.2088], ["Ge", 0.1236, 0.8736, 0.2088], ["Si", 0.3764, 0.6264, 0.2088], ["Ge", 0.6236, 0.3736, 0.2088], ["Si", 0.8764, 0.1264, 0.2088], ["Ge", 0.6236, 0.8736, 0.2088], ["Si", 0.8764, 0.6264, 0.2088], ["Si", 0.9986, 0.2486, 0.1663], ["Ge", 0.2514, 0.0014, 0.1663], ["Si", 0.9986, 0.7486, 0.1663], ["Ge", 0.2514, 0.5014, 0.1663], ["Si", 0.4986, 0.2486, 0.1663], ["Ge", 0.7514, 0.0014, 0.1663], ["Si", 0.4986, 0.7486, 0.1663], ["Ge", 0.7514, 0.5014, 0.1663], ["Si", 0.1236, 0.1264, 0.1248], ["Si", 0.3764, 0.3736, 0.1248], ["Si", 0.1236, 0.6264, 0.1248], ["Si", 0.3764, 0.8736, 0.1248], ["Si", 0.6236, 0.1264, 0.1248], ["Si", 0.8764, 0.3736, 0.1248], ["Si", 0.6236, 0.6264, 0.1248], ["Si", 0.8764, 0.8736, 0.1248], ["Si", 0.9992, 0.002, 0.0849], ["Si", 0.2477, 0.252, 0.0841], ["Si", 0.9958, 0.4987, 0.082], ["Si", 0.2502, 0.7477, 0.0872], ["Si", 0.5016, 0.0067, 0.0846], ["Si", 0.7545, 0.2516, 0.0791], ["Si", 0.5056, 0.4957, 0.0835], ["Si", 0.7464, 0.7575, 0.0853], ["Ge", 0.1197, 0.366, 0.0386], ["Si", 0.3828, 0.135, 0.0443], ["Ge", 0.1234, 0.8672, 0.0467], ["Si", 0.3822, 0.6343, 0.0485], ["Ge", 0.6222, 0.376, 0.0332], ["Si", 0.8936, 0.1278, 0.0394], ["Ge", 0.6261, 0.887, 0.0418], ["Si", 0.868, 0.6353, 0.0447], ["Si", 0.0528, 0.1965, 0.9943], ["Ge", 0.2696, 0.984, 0.0095], ["Si", 0.9834, 0.7675, 0.0042], ["Ge", 0.2702, 0.4991, 0.0071], ["Si", 0.4592, 0.2747, 0.995], ["Ge", 0.7824, 0.9846, 0.9975], ["Si", 0.4845, 0.7695, 0.0059], ["Ge", 0.7036, 0.5693, 0.9992], ["B", 0.2386, 0.3125, 0.8777], ["O", 0.8569, 0.5581, 0.7011], ["O", 0.2816, 0.2711, 0.9144], ["O", 0.4591, 0.8509, 0.772], ["B", 0.1152, 0.8167, 0.539], ["O", 0.5846, 0.3817, 0.6611], ["O", 0.2388, 0.8032, 0.5359], ["O", 0.9166, 0.4418, 0.6438], ["B", 0.923, 0.5474, 0.6662], ["Si", 0.1715, 0.3075, 0.5803], ["O", 0.8875, 0.8651, 0.9878], ["O", 0.5281, 0.728, 0.833], ["O", 0.8864, 0.8049, 0.4417], ["O", 0.6934, 0.9765, 0.6895], ["O", 0.9166, 0.3766, 0.8317], ["B", 0.0517, 0.896, 0.6102], ["B", 0.6151, 0.6059, 0.7512], ["B", 0.3921, 0.428, 0.84], ["B", 0.9385, 0.08, 0.6288], ["B", 0.792, 0.4749, 0.7232], ["O", 0.6855, 0.668, 0.4487], ["B", 0.5881, 0.9814, 0.7111], ["B", 0.4958, 0.2948, 0.6653], ["O", 0.3053, 0.8176, 0.7229], ["O", 0.8556, 0.3798, 0.9192], ["O", 0.5015, 0.4159, 0.8217], ["B", 0.7766, 0.1156, 0.535], ["O", 0.4907, 0.5897, 0.7466], ["B", 0.5694, 0.5028, 0.6524], ["O", 0.5648, 0.9881, 0.8662], ["O", 0.2803, 0.281, 0.7517], ["B", 0.7565, 0.9136, 0.5449], ["O", 0.7864, 0.0232, 0.563], ["O", 0.0826, 0.7407, 0.7093], ["O", 0.9191, 0.4065, 0.5352], ["Si", 0.1741, 0.7896, 0.7441], ["B", 0.2544, 0.5042, 0.5306], ["O", 0.5451, 0.4738, 0.4571], ["Si", 0.8435, 0.0376, 0.905], ["B", 0.8047, 0.4554, 0.5321], ["O", 0.522, 0.476, 0.5675], ["O", 0.4914, 0.6318, 0.893], ["O", 0.2227, 0.4926, 0.756], ["B", 0.5453, 0.1843, 0.7317], ["O", 0.3957, 0.0827, 0.6299], ["B", 0.1086, 0.6043, 0.956], ["O", 0.1601, 0.0975, 0.9853], ["O", 0.057, 0.8309, 0.5747], ["O", 0.1012, 0.5164, 0.8152], ["O", 0.0515, 0.5598, 0.4457], ["O", 0.7607, 0.4901, 0.4952], ["O", 0.8614, 0.1821, 0.8979], ["O", 0.0648, 0.0064, 0.8409], ["O", 0.6358, 0.5535, 0.6219], ["O", 0.3662, 0.5524, 0.5231], ["B", 0.0619, 0.95, 0.8783], ["B", 0.1664, 0.5645, 0.7839], ["B", 0.1508, 0.5924, 0.4687], ["O", 0.0686, 0.8441, 0.6471], ["O", 0.9762, 0.9738, 0.9072], ["O", 0.5479, 0.2737, 0.7601], ["Si", 0.5793, 0.8029, 0.7945], ["O", 0.1191, 0.3385, 0.8713], ["B", 0.5067, 0.0964, 0.8627], ["O", 0.102, 0.2817, 0.7934], ["B", 0.4101, 0.9817, 0.6075], ["O", 0.4624, 0.2073, 0.951], ["O", 0.2315, 0.4307, 0.5627], ["O", 0.5524, 0.0494, 0.4552], ["B", 0.3324, 0.8445, 0.559], ["O", 0.0598, 0.7146, 0.9664], ["O", 0.9866, 0.2661, 0.6924], ["O", 0.5269, 0.9449, 0.5993], ["O", 0.2314, 0.109, 0.7908], ["O", 0.8804, 0.3751, 0.428], ["B", 0.635, 0.5004, 0.5846], ["O", 0.662, 0.8409, 0.5551], ["O", 0.3217, 0.3265, 0.8464], ["B", 0.3566, 0.1947, 0.618], ["O", 0.7929, 0.5773, 0.9551], ["B", 0.7805, 0.6003, 0.864], ["O", 0.0338, 0.5158, 0.9417], ["O", 0.7489, 0.5166, 0.8354], ["O", 0.3049, 0.7324, 0.8773], ["O", 0.2315, 0.6794, 0.4557], ["O", 0.5422, 0.1783, 0.8344], ["O", 0.8749, 0.0194, 0.6578], ["O", 0.4118, 0.1197, 0.8884], ["B", 0.4202, 0.8552, 0.7327], ["O", 0.7799, 0.9829, 0.8652], ["O", 0.4035, 0.294, 0.637], ["O", 0.1739, 0.6874, 0.7798], ["O", 0.1195, 0.3321, 0.6257], ["O", 0.2278, 0.5788, 0.9625], ["O", 0.4494, 0.8132, 0.5488], ["O", 0.8249, 0.8783, 0.5122], ["Si", 0.6416, 0.5639, 0.4796], ["B", 0.5472, 0.8659, 0.5682], ["B", 0.791, 0.0527, 0.6861], ["O", 0.5676, 0.6188, 0.5171], ["Si", 0.1718, 0.9832, 0.8069], ["O", 0.3423, 0.5368, 0.8514], ["O", 0.2717, 0.8978, 0.8306], ["O", 0.7426, 0.4718, 0.5673], ["B", 0.204, 0.2251, 0.779], ["O", 0.989, 0.0048, 0.4645], ["O", 0.987, 0.2416, 0.9536], ["Si", 0.9378, 0.8743, 0.4816], ["O", 0.379, 0.3948, 0.9879], ["O", 0.9906, 0.6432, 0.6526], ["B", 0.7974, 0.4035, 0.8269], ["O", 0.8032, 0.1547, 0.7099], ["O", 0.1622, 0.5313, 0.5043], ["O", 0.3558, 0.3465, 0.4295], ["O", 0.5819, 0.6745, 0.984], ["O", 0.89, 0.594, 0.8838], ["B", 0.4819, 0.5483, 0.5368], ["O", 0.7617, 0.0243, 0.946], ["O", 0.6976, 0.6848, 0.8762], ["O", 0.3769, 0.4325, 0.7126], ["O", 0.3119, 0.9217, 0.5909], ["O", 0.8588, 0.2044, 0.5299], ["O", 0.4987, 0.5737, 0.6763], ["B", 0.5758, 0.6808, 0.8676], ["O", 0.1589, 0.1508, 0.4321], ["B", 0.3797, 0.6366, 0.8726], ["O", 0.1476, 0.8654, 0.8888], ["O", 0.0644, 0.2548, 0.5508], ["O", 0.5724, 0.0667, 0.7413], ["O", 0.6732, 0.1024, 0.5109], ["O", 0.024, 0.0178, 0.6072], ["B", 0.8732, 0.2581, 0.7105], ["O", 0.0508, 0.8057, 0.5032], ["B", 0.4519, 0.5312, 0.7123], ["O", 0.6597, 0.711, 0.7667], ["B", 0.673, 0.9607, 0.8468], ["B", 0.0463, 0.7427, 0.6697], ["O", 0.7209, 0.3158, 0.8137], ["O", 0.125, 0.9115, 0.7669], ["O", 0.9183, 0.2028, 0.6214], ["B", 0.6459, 0.1186, 0.4711], ["O", 0.2772, 0.2061, 0.5862], ["O", 0.5093, 0.2046, 0.6927], ["Si", 0.0607, 0.3792, 0.8272], ["Si", 0.9868, 0.3128, 0.6454], ["B", 0.9491, 0.2868, 0.5397], ["O", 0.3841, 0.8712, 0.4339], ["O", 0.8233, 0.3563, 0.7291], ["Si", 0.5772, 0.2947, 0.8072], ["B", 0.2432, 0.8313, 0.8644], ["O", 0.6735, 0.9054, 0.81], ["O", 0.499, 0.8968, 0.7035], ["Si", 0.8942, 0.5195, 0.9259], ["O", 0.3838, 0.8684, 0.9875], ["B", 0.3858, 0.2013, 0.9177], ["B", 0.9045, 0.2678, 0.9233], ["O", 0.7124, 0.1999, 0.4493], ["O", 0.6881, 0.5102, 0.742], ["B", 0.2911, 0.4007, 0.7411]]}, "structure_after_r2scan": {"lattice_angstrom": [[10.99, 0.0, 0.0], [0.0, 10.99, 0.0], [0.0, 0.0, 33.034]], "sites_fractional": [["Si", 0.0462, 0.0494, 0.4188], ["Si", 0.2528, 0.2441, 0.4067], ["Si", 0.9742, 0.4787, 0.4111], ["Si", 0.2785, 0.7667, 0.4179], ["Si", 0.478, 0.9765, 0.4166], ["Si", 0.7782, 0.2717, 0.4112], ["Si", 0.4597, 0.4439, 0.4163], ["Si", 0.7671, 0.7372, 0.4172], ["Ge", 0.1211, 0.3741, 0.3719], ["Si", 0.3804, 0.1143, 0.3717], ["Ge", 0.1275, 0.8771, 0.38], ["Si", 0.3815, 0.6187, 0.3787], ["Ge", 0.6186, 0.3654, 0.3739], ["Si", 0.8929, 0.1315, 0.3749], ["Ge", 0.6311, 0.8688, 0.3796], ["Si", 0.8739, 0.6201, 0.371], ["Si", 0.0013, 0.2506, 0.3298], ["Ge", 0.2471, 0.9958, 0.3317], ["Si", 0.002, 0.7522, 0.334], ["Ge", 0.2525, 0.5059, 0.3328], ["Si", 0.4989, 0.2429, 0.3309], ["Ge", 0.7546, 0.002, 0.3353], ["Si", 0.5036, 0.7456, 0.3349], ["Ge", 0.7434, 0.498, 0.3312], ["Si", 0.1236, 0.1264, 0.2911], ["Si", 0.3764, 0.3736, 0.2911], ["Si", 0.1236, 0.6264, 0.2911], ["Si", 0.3764, 0.8736, 0.2911], ["Si", 0.6236, 0.1264, 0.2911], ["Si", 0.8764, 0.3736, 0.2911], ["Si", 0.6236, 0.6264, 0.2911], ["Si", 0.8764, 0.8736, 0.2911], ["Si", 0.9986, 0.0014, 0.2504], ["Si", 0.2514, 0.2486, 0.2504], ["Si", 0.9986, 0.5014, 0.2504], ["Si", 0.2514, 0.7486, 0.2504], ["Si", 0.4986, 0.0014, 0.2504], ["Si", 0.7514, 0.2486, 0.2504], ["Si", 0.4986, 0.5014, 0.2504], ["Si", 0.7514, 0.7486, 0.2504], ["Ge", 0.1236, 0.3736, 0.2088], ["Si", 0.3764, 0.1264, 0.2088], ["Ge", 0.1236, 0.8736, 0.2088], ["Si", 0.3764, 0.6264, 0.2088], ["Ge", 0.6236, 0.3736, 0.2088], ["Si", 0.8764, 0.1264, 0.2088], ["Ge", 0.6236, 0.8736, 0.2088], ["Si", 0.8764, 0.6264, 0.2088], ["Si", 0.9986, 0.2486, 0.1663], ["Ge", 0.2514, 0.0014, 0.1663], ["Si", 0.9986, 0.7486, 0.1663], ["Ge", 0.2514, 0.5014, 0.1663], ["Si", 0.4986, 0.2486, 0.1663], ["Ge", 0.7514, 0.0014, 0.1663], ["Si", 0.4986, 0.7486, 0.1663], ["Ge", 0.7514, 0.5014, 0.1663], ["Si", 0.1236, 0.1264, 0.1248], ["Si", 0.3764, 0.3736, 0.1248], ["Si", 0.1236, 0.6264, 0.1248], ["Si", 0.3764, 0.8736, 0.1248], ["Si", 0.6236, 0.1264, 0.1248], ["Si", 0.8764, 0.3736, 0.1248], ["Si", 0.6236, 0.6264, 0.1248], ["Si", 0.8764, 0.8736, 0.1248], ["Si", 0.9995, 0.0003, 0.0851], ["Si", 0.2459, 0.2524, 0.0841], ["Si", 0.9944, 0.4967, 0.0818], ["Si", 0.2488, 0.7482, 0.0873], ["Si", 0.5006, 0.0071, 0.0848], ["Si", 0.7533, 0.2525, 0.0791], ["Si", 0.503, 0.4956, 0.0832], ["Si", 0.7462, 0.7566, 0.0856], ["Ge", 0.1155, 0.3629, 0.0378], ["Si", 0.3789, 0.1332, 0.0444], ["Ge", 0.119, 0.8629, 0.046], ["Si", 0.3765, 0.6317, 0.0484], ["Ge", 0.6183, 0.374, 0.0326], ["Si", 0.889, 0.1238, 0.0401], ["Ge", 0.6214, 0.8829, 0.0428], ["Si", 0.8634, 0.6306, 0.0448], ["Si", 0.0466, 0.1908, 0.9955], ["Ge", 0.2656, 0.9813, 0.0102], ["Si", 0.9755, 0.7633, 0.0046], ["Ge", 0.264, 0.4976, 0.0073], ["Si", 0.4511, 0.2747, 0.9956], ["Ge", 0.7759, 0.9795, 0.0001], ["Si", 0.4795, 0.7664, 0.0066], ["Ge", 0.6967, 0.5674, 0.9998], ["B", 0.2074, 0.3078, 0.8828], ["O", 0.8198, 0.5695, 0.7058], ["O", 0.2543, 0.2674, 0.9189], ["O", 0.4339, 0.8523, 0.7731], ["B", 0.0883, 0.8306, 0.5438], ["O", 0.5373, 0.402, 0.6621], ["O", 0.2122, 0.8137, 0.5417], ["O", 0.8667, 0.4592, 0.6463], ["B", 0.878, 0.5631, 0.6693], ["Si", 0.1349, 0.3413, 0.5809], ["O", 0.8798, 0.861, 0.9884], ["O", 0.5099, 0.7425, 0.8376], ["O", 0.876, 0.8023, 0.4435], ["O", 0.6339, 0.0014, 0.6843], ["O", 0.8871, 0.3541, 0.832], ["B", 0.0092, 0.9151, 0.6136], ["B", 0.5874, 0.6089, 0.7589], ["B", 0.3639, 0.426, 0.8474], ["B", 0.89, 0.103, 0.6249], ["B", 0.7612, 0.4826, 0.7282], ["O", 0.6839, 0.6537, 0.4472], ["B", 0.5364, 0.9976, 0.7097], ["B", 0.4463, 0.3188, 0.669], ["O", 0.275, 0.8034, 0.7273], ["O", 0.843, 0.3678, 0.9213], ["O", 0.4727, 0.4115, 0.8286], ["B", 0.7488, 0.1439, 0.533], ["O", 0.4626, 0.5883, 0.758], ["B", 0.532, 0.5262, 0.6604], ["O", 0.548, 0.998, 0.8717], ["O", 0.2551, 0.276, 0.7572], ["B", 0.7334, 0.9398, 0.5403], ["O", 0.762, 0.048, 0.5597], ["O", 0.0479, 0.7509, 0.7107], ["O", 0.8697, 0.4288, 0.5543], ["Si", 0.1414, 0.7804, 0.7471], ["B", 0.2299, 0.5325, 0.5331], ["O", 0.5332, 0.4678, 0.4586], ["Si", 0.8257, 0.0265, 0.9077], ["B", 0.7679, 0.493, 0.5438], ["O", 0.4928, 0.5618, 0.5755], ["O", 0.488, 0.6261, 0.8947], ["O", 0.1521, 0.4696, 0.7522], ["B", 0.5024, 0.1995, 0.7337], ["O", 0.3868, 0.1243, 0.6227], ["B", 0.0955, 0.597, 0.9564], ["O", 0.155, 0.0938, 0.9855], ["O", 0.0308, 0.8486, 0.5795], ["O", 0.0727, 0.4989, 0.818], ["O", 0.0451, 0.5605, 0.4445], ["O", 0.7279, 0.492, 0.5047], ["O", 0.8494, 0.1698, 0.8999], ["O", 0.0501, 0.9964, 0.8461], ["O", 0.6057, 0.5875, 0.6342], ["O", 0.3424, 0.5755, 0.524], ["B", 0.0475, 0.9405, 0.8837], ["B", 0.1195, 0.5463, 0.7832], ["B", 0.135, 0.6063, 0.4688], ["O", 0.014, 0.8645, 0.6512], ["O", 0.9557, 0.9576, 0.9104], ["O", 0.5166, 0.2844, 0.7631], ["Si", 0.5539, 0.8132, 0.7974], ["O", 0.0864, 0.3262, 0.8757], ["B", 0.4743, 0.0946, 0.8651], ["O", 0.0775, 0.2607, 0.7989], ["B", 0.3948, 0.0243, 0.5995], ["O", 0.4443, 0.2052, 0.9515], ["O", 0.2056, 0.4624, 0.5662], ["O", 0.5381, 0.0541, 0.4544], ["B", 0.3091, 0.8657, 0.5602], ["O", 0.0471, 0.7077, 0.9662], ["O", 0.942, 0.2728, 0.6886], ["O", 0.5097, 0.9881, 0.589], ["O", 0.2152, 0.0961, 0.7943], ["O", 0.8721, 0.3792, 0.4286], ["B", 0.6057, 0.5695, 0.5933], ["O", 0.6383, 0.8643, 0.5491], ["O", 0.2874, 0.3281, 0.8511], ["B", 0.3196, 0.2276, 0.6181], ["O", 0.7776, 0.5703, 0.9538], ["B", 0.7654, 0.5879, 0.8639], ["O", 0.0196, 0.5087, 0.9424], ["O", 0.7266, 0.502, 0.8368], ["O", 0.3026, 0.7351, 0.8853], ["O", 0.2155, 0.6933, 0.4559], ["O", 0.4944, 0.1694, 0.833], ["O", 0.8096, 0.0462, 0.6497], ["O", 0.3785, 0.1155, 0.8907], ["B", 0.3862, 0.8546, 0.735], ["O", 0.7605, 0.9739, 0.8675], ["O", 0.3466, 0.3219, 0.6433], ["O", 0.1342, 0.6683, 0.7791], ["O", 0.0733, 0.3639, 0.625], ["O", 0.2153, 0.5722, 0.9622], ["O", 0.4251, 0.8248, 0.5515], ["O", 0.803, 0.9091, 0.5078], ["Si", 0.6228, 0.5653, 0.4801], ["B", 0.5255, 0.892, 0.5635], ["B", 0.7319, 0.077, 0.68], ["O", 0.5402, 0.6419, 0.5107], ["Si", 0.1554, 0.9717, 0.8121], ["O", 0.3203, 0.5343, 0.8616], ["O", 0.256, 0.8864, 0.8352], ["O", 0.7139, 0.559, 0.574], ["B", 0.1822, 0.212, 0.784], ["O", 0.9832, 0.0068, 0.4618], ["O", 0.9791, 0.2312, 0.9542], ["Si", 0.9223, 0.8848, 0.481], ["O", 0.3756, 0.3973, 0.9873], ["O", 0.9423, 0.6608, 0.6554], ["B", 0.7685, 0.3859, 0.8297], ["O", 0.7504, 0.1748, 0.7054], ["O", 0.1373, 0.5572, 0.5069], ["O", 0.3502, 0.3442, 0.4283], ["O", 0.5756, 0.6717, 0.9837], ["O", 0.8751, 0.5767, 0.8831], ["B", 0.4571, 0.5948, 0.5374], ["O", 0.7442, 0.0155, 0.9485], ["O", 0.6891, 0.6813, 0.8731], ["O", 0.3408, 0.4431, 0.7219], ["O", 0.2939, 0.9622, 0.5861], ["O", 0.8306, 0.2336, 0.5284], ["O", 0.4633, 0.5884, 0.6876], ["B", 0.5653, 0.6825, 0.8687], ["O", 0.156, 0.1487, 0.4306], ["B", 0.3696, 0.6339, 0.88], ["O", 0.139, 0.8636, 0.8955], ["O", 0.0334, 0.2918, 0.5488], ["O", 0.5231, 0.0792, 0.7409], ["O", 0.6437, 0.1332, 0.51], ["O", 0.9836, 0.0372, 0.6089], ["B", 0.8317, 0.2693, 0.7087], ["O", 0.0244, 0.8176, 0.5083], ["B", 0.4184, 0.539, 0.723], ["O", 0.6342, 0.7172, 0.7707], ["B", 0.6505, 0.9673, 0.8499], ["B", 0.0013, 0.7584, 0.6725], ["O", 0.6861, 0.2993, 0.8196], ["O", 0.1026, 0.8995, 0.773], ["O", 0.8782, 0.2266, 0.6161], ["B", 0.6293, 0.1279, 0.4689], ["O", 0.2362, 0.2357, 0.5877], ["O", 0.4613, 0.2277, 0.6958], ["Si", 0.0313, 0.3617, 0.8308], ["Si", 0.9415, 0.3332, 0.6434], ["B", 0.9118, 0.3158, 0.5442], ["O", 0.3768, 0.8743, 0.4329], ["O", 0.7974, 0.3647, 0.7324], ["Si", 0.542, 0.2904, 0.811], ["B", 0.2339, 0.8277, 0.8714], ["O", 0.641, 0.9237, 0.8111], ["O", 0.4517, 0.9071, 0.7043], ["Si", 0.8805, 0.5085, 0.9265], ["O", 0.38, 0.8659, 0.9878], ["B", 0.3596, 0.1978, 0.9208], ["B", 0.8939, 0.2561, 0.9251], ["O", 0.7086, 0.1911, 0.4455], ["O", 0.6586, 0.5129, 0.7486], ["B", 0.248, 0.3949, 0.7448]]}, "definitions": "The barrier for holes is the channel's valence edge less the insulator's, and that for electrons is the insulator's conduction edge less the channel's. By our own rule, the glass's valence edge passes over one filled level for every 20 anions, which in oxides usually puts it 0.2 to 0.7 eV under the highest, and with nitrogen can put it further. Its conduction edge passes over up to as many empty levels that are spread over fewer than ten atoms.", "run_times": ["r²SCAN and HSE06 on the channel's crystal in our DFT code (8 atoms): 120 s on 16 vCPUs (Intel Xeon).", "melt, quench and vibrations of the glass with PET-MAD, 6 runs (130 atoms): 3,027 to 3,882 s each on 4 vCPUs (AMD EPYC).", "r²SCAN relaxation of the glass in our DFT code, 6 runs (130 atoms): 197 to 810 s each on 16 vCPUs (AMD EPYC, Intel Xeon).", "levels of the glass in our DFT code, once with HSE06 and twice with dielectric-dependent PBE0, 6 runs (130 atoms): 247 to 446 s each on 16 vCPUs (AMD EPYC).", "melt and quench of the insulator on the channel with PET-MAD, 10 runs (247 atoms): 653 to 1,836 s each on 16 vCPUs (AMD EPYC, Intel Xeon).", "r²SCAN relaxation of the stack in our DFT code, 10 runs (247 atoms): 145 to 438 s each on 16 vCPUs (AMD EPYC, Intel Xeon)."]}